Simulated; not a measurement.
{"material": "amorphous In₀.₈Mg₀.₂O₁.₄ on GaN", "family": "amorphous insulators on GaN and silicon carbide", "design": {"channel": "GaN", "host": "In", "guest": "Mg", "share": 0.2, "nitrogen": 0}, "what": "one cell of amorphous In₀.₈Mg₀.₂O₁.₄", "formula": "In40Mg10O70", "method": "Quenched from the melt with the learned potential PET-MAD, which also gave the vibrations, and relaxed with its cell in r²SCAN (our DFT code). The gap with vibrations is from one snapshot, so its difference from the gap at rest is noisy. A gap is at Γ. It passes over one filled level for every 20 anions, and up to as many empty ones that are spread over fewer than ten atoms. The optical permittivity is from r²SCAN in VASP.", "check_against_measurements": {"summary": "Barriers for holes were compared with 18 photoemission values from three groups, mostly of simple oxides on GaN. A change of insulator within one group's values was 0.63 eV off, against 1.03 eV for predicting no change, but among the metal oxides alone it was hardly better than predicting no change. Barriers for electrons failed the same check (1.6 eV off, no better than no change), and oxynitrides, the interface's own dipole and the other properties are unchecked.", "properties": {"barrier for holes": {"bar": "missed, with an error in a change of 0.63 eV, where 0.5 was allowed and predicting no change gives 1.03", "least_change_taken_as_resolved": "0.65 eV"}}, "failed": {"barrier for electrons": "an error in a change of 1.63 eV, against a bar of 0.50 and 1.60 for predicting no change"}}, "known_limit": "Against 12 measured cases on GaN and SiC, ten of this method's conduction edges were within about 0.8 eV, as often high as low. MgO's was about 3 eV too low, and that of an oxide of Al and Ti 1.5 eV too high. So a change in the barrier for electrons between insulators was no better than predicting none.", "caveats": ["By our own rule, a cell is partly crystallised if its cations' strongest Bragg peak is over half a perfect crystal's. Glassy ones have 0.15 to 0.4 of it, and some lie between.", "The hybrid's gaps of these glasses can miss those of real films by about 2 eV either way. Silica's is 9.9 eV against a measured 8.9 (Afanas'ev and Stesmans, 2000), and MgO's barriers on GaN are 2.3 eV for holes and 0.1 for electrons, against a measured 1.2 and 2.8 (Supardan and colleagues, 2019)."], "quench_ps": 14.1, "partly_crystallised": false, "density_g_cm3": 6.231, "optical_permittivity_zz": 4.339, "gap_ev": {"r2scan": 1.299, "hse06": 2.239, "dielectric_dependent_pbe0": 2.785, "dielectric_dependent_pbe0_with_vibrations": 2.505}, "cations": {"In": {"anions_around": 5.425, "median_bond_angstrom": 2.162}, "Mg": {"anions_around": 5.1, "median_bond_angstrom": 2.06}}, "largest_force_left_ev_angstrom": 0.027, "structure_from_learned_potential": {"lattice_angstrom": [[11.668, 0.0, 0.0], [0.0, 11.668, 0.0], [0.0, 0.0, 11.668]], "sites_fractional": [["In", 0.0421, 0.1696, 0.0491], ["O", 0.0382, 0.5533, 0.6368], ["In", 0.2862, 0.5367, 0.187], ["O", 0.4602, 0.407, 0.7788], ["O", 0.4795, 0.9447, 0.7163], ["O", 0.7905, 0.7457, 0.989], ["O", 0.5606, 0.8049, 0.5072], ["In", 0.8173, 0.9392, 0.0426], ["O", 0.7444, 0.5637, 0.7017], ["In", 0.2205, 0.3917, 0.9813], ["O", 0.1594, 0.2774, 0.706], ["Mg", 0.6873, 0.1363, 0.444], ["O", 0.8974, 0.6002, 0.1857], ["O", 0.2033, 0.4896, 0.8239], ["In", 0.874, 0.6459, 0.5936], ["O", 0.5746, 0.6352, 0.1174], ["O", 0.2122, 0.3922, 0.4317], ["O", 0.9326, 0.9092, 0.9093], ["O", 0.07, 0.772, 0.0376], ["O", 0.0622, 0.9815, 0.4371], ["O", 0.6696, 0.0299, 0.9976], ["O", 0.1134, 0.737, 0.5216], ["O", 0.7737, 0.8723, 0.2084], ["O", 0.4287, 0.4449, 0.2601], ["O", 0.0515, 0.3317, 0.9659], ["In", 0.1697, 0.6736, 0.6874], ["In", 0.841, 0.4614, 0.309], ["O", 0.0222, 0.0104, 0.6664], ["In", 0.962, 0.4619, 0.0616], ["In", 0.4249, 0.1123, 0.6565], ["In", 0.19, 0.2242, 0.5303], ["Mg", 0.1491, 0.0951, 0.751], ["In", 0.3987, 0.3808, 0.4304], ["O", 0.6889, 0.2716, 0.855], ["Mg", 0.3527, 0.8025, 0.2713], ["O", 0.6765, 0.4685, 0.2374], ["In", 0.7452, 0.6969, 0.1561], ["In", 0.3702, 0.8455, 0.8011], ["O", 0.4478, 0.9543, 0.993], ["O", 0.8014, 0.1583, 0.5861], ["O", 0.2563, 0.9766, 0.8496], ["In", 0.3003, 0.3989, 0.6995], ["In", 0.5873, 0.4806, 0.6481], ["O", 0.0348, 0.1535, 0.231], ["In", 0.1405, 0.5576, 0.4744], ["O", 0.0313, 0.8552, 0.2542], ["O", 0.2534, 0.0637, 0.6086], ["O", 0.1788, 0.021, 0.0948], ["In", 0.1181, 0.3031, 0.2961], ["O", 0.6923, 0.1602, 0.1888], ["In", 0.1099, 0.9263, 0.9468], ["O", 0.7945, 0.3947, 0.0284], ["O", 0.3732, 0.4842, 0.0222], ["O", 0.5753, 0.024, 0.3407], ["In", 0.4528, 0.5592, 0.8751], ["In", 0.8352, 0.3359, 0.551], ["In", 0.7794, 0.429, 0.841], ["In", 0.1983, 0.9015, 0.5243], ["In", 0.5627, 0.0275, 0.1443], ["In", 0.0584, 0.6913, 0.1948], ["O", 0.6885, 0.6884, 0.3285], ["O", 0.8388, 0.8113, 0.5199], ["In", 0.9495, 0.0942, 0.5193], ["In", 0.4707, 0.7718, 0.045], ["In", 0.6184, 0.8503, 0.3431], ["O", 0.4155, 0.1333, 0.1639], ["O", 0.3049, 0.7941, 0.6373], ["O", 0.5013, 0.8597, 0.2022], ["O", 0.2839, 0.554, 0.5973], ["O", 0.1308, 0.5495, 0.0664], ["O", 0.8717, 0.503, 0.4764], ["O", 0.7746, 0.2856, 0.3684], ["O", 0.0788, 0.0989, 0.8977], ["O", 0.9358, 0.5347, 0.8904], ["O", 0.5681, 0.803, 0.8879], ["O", 0.5152, 0.145, 0.8034], ["O", 0.718, 0.9832, 0.7488], ["O", 0.8754, 0.1134, 0.0742], ["Mg", 0.6734, 0.1818, 0.7039], ["In", 0.4028, 0.0922, 0.3422], ["O", 0.2925, 0.9338, 0.3584], ["Mg", 0.5732, 0.9846, 0.8644], ["In", 0.3232, 0.0787, 0.9998], ["In", 0.5441, 0.5827, 0.3079], ["O", 0.2349, 0.3502, 0.1643], ["O", 0.0192, 0.2544, 0.4742], ["Mg", 0.3999, 0.3095, 0.1211], ["Mg", 0.5085, 0.2841, 0.8922], ["O", 0.6643, 0.3321, 0.6139], ["O", 0.1518, 0.5878, 0.3021], ["O", 0.6331, 0.535, 0.9052], ["O", 0.9687, 0.3743, 0.2224], ["O", 0.5022, 0.2438, 0.3774], ["O", 0.8333, 0.046, 0.3812], ["O", 0.5805, 0.0929, 0.5683], ["O", 0.1231, 0.7501, 0.8351], ["O", 0.5626, 0.3194, 0.0661], ["In", 0.6224, 0.9242, 0.613], ["In", 0.1402, 0.0103, 0.2743], ["O", 0.3049, 0.715, 0.1349], ["O", 0.8917, 0.3524, 0.7228], ["Mg", 0.2053, 0.6782, 0.9816], ["O", 0.5113, 0.512, 0.4862], ["In", 0.7313, 0.2155, 0.0178], ["O", 0.365, 0.2782, 0.58], ["In", 0.8851, 0.9301, 0.7358], ["In", 0.9529, 0.7147, 0.9046], ["In", 0.0427, 0.4158, 0.7744], ["In", 0.6899, 0.6936, 0.827], ["O", 0.4036, 0.6814, 0.3694], ["O", 0.8569, 0.7513, 0.7497], ["O", 0.354, 0.7058, 0.9068], ["O", 0.3415, 0.2515, 0.96], ["O", 0.5088, 0.6341, 0.7091], ["In", 0.9019, 0.8801, 0.3693], ["Mg", 0.6364, 0.4745, 0.0648], ["O", 0.238, 0.1645, 0.3625], ["In", 0.4279, 0.6796, 0.5489], ["In", 0.6173, 0.3027, 0.2579], ["Mg", 0.8577, 0.1608, 0.2539]]}, "structure_after_r2scan": {"lattice_angstrom": [[11.632, 0.058, 0.273], [0.058, 11.599, 0.199], [0.273, 0.199, 11.773]], "sites_fractional": [["In", 0.0384, 0.1695, 0.0455], ["O", 0.0432, 0.5299, 0.6508], ["In", 0.2802, 0.5386, 0.1834], ["O", 0.4692, 0.4019, 0.7719], ["O", 0.4852, 0.9388, 0.7077], ["O", 0.7981, 0.7476, 0.9905], ["O", 0.568, 0.7955, 0.528], ["In", 0.8102, 0.9448, 0.025], ["O", 0.7561, 0.5621, 0.6987], ["In", 0.2345, 0.3919, 0.9869], ["O", 0.1687, 0.2758, 0.7046], ["Mg", 0.7178, 0.1692, 0.4752], ["O", 0.8915, 0.6034, 0.1876], ["O", 0.216, 0.484, 0.8228], ["In", 0.8962, 0.6562, 0.5999], ["O", 0.5822, 0.6397, 0.1216], ["O", 0.2055, 0.3926, 0.4259], ["O", 0.9335, 0.912, 0.8974], ["O", 0.0736, 0.7812, 0.038], ["O", 0.0463, 0.9623, 0.4311], ["O", 0.6561, 0.0358, 0.995], ["O", 0.0776, 0.7256, 0.544], ["O", 0.7509, 0.8947, 0.1936], ["O", 0.421, 0.4794, 0.2672], ["O", 0.064, 0.3371, 0.9747], ["In", 0.1707, 0.6547, 0.6927], ["In", 0.8402, 0.462, 0.318], ["O", 0.0415, 0.9983, 0.6561], ["In", 0.9607, 0.4652, 0.0661], ["In", 0.4338, 0.1072, 0.6481], ["In", 0.1972, 0.2282, 0.5296], ["Mg", 0.1514, 0.098, 0.7463], ["In", 0.3915, 0.394, 0.4238], ["O", 0.6847, 0.2743, 0.8577], ["Mg", 0.3384, 0.7976, 0.2634], ["O", 0.6783, 0.4699, 0.2441], ["In", 0.744, 0.7126, 0.1589], ["In", 0.3594, 0.8521, 0.7949], ["O", 0.4295, 0.9324, 0.9601], ["O", 0.8265, 0.1608, 0.6046], ["O", 0.2482, 0.9872, 0.8395], ["In", 0.3121, 0.3961, 0.6945], ["In", 0.6015, 0.4794, 0.6391], ["O", 0.0241, 0.1523, 0.2289], ["In", 0.1187, 0.5489, 0.4749], ["O", 0.9959, 0.8535, 0.2496], ["O", 0.2621, 0.064, 0.5974], ["O", 0.1695, 0.0251, 0.0881], ["In", 0.1151, 0.2969, 0.2946], ["O", 0.6891, 0.1546, 0.1958], ["In", 0.104, 0.9366, 0.9421], ["O", 0.7962, 0.3904, 0.0331], ["O", 0.3774, 0.4915, 0.0185], ["O", 0.5409, 0.0136, 0.3496], ["In", 0.4576, 0.5567, 0.8663], ["In", 0.8732, 0.3435, 0.5757], ["In", 0.7831, 0.4299, 0.8492], ["In", 0.1754, 0.8996, 0.5353], ["In", 0.5778, 0.0167, 0.1628], ["In", 0.0508, 0.6929, 0.1953], ["O", 0.6916, 0.7042, 0.3326], ["O", 0.8244, 0.8329, 0.54], ["In", 0.9577, 0.0895, 0.5113], ["In", 0.4727, 0.7677, 0.0368], ["In", 0.5678, 0.8377, 0.3575], ["O", 0.4132, 0.1074, 0.1529], ["O", 0.2913, 0.7922, 0.6324], ["O", 0.492, 0.8573, 0.191], ["O", 0.284, 0.5496, 0.5848], ["O", 0.1294, 0.5548, 0.0719], ["O", 0.9085, 0.5093, 0.4735], ["O", 0.7749, 0.2878, 0.3614], ["O", 0.0646, 0.1087, 0.8885], ["O", 0.9397, 0.5356, 0.8962], ["O", 0.5854, 0.7998, 0.8874], ["O", 0.5156, 0.1424, 0.796], ["O", 0.7231, 0.9841, 0.7498], ["O", 0.87, 0.1135, 0.0687], ["Mg", 0.682, 0.1776, 0.7137], ["In", 0.3776, 0.0826, 0.3318], ["O", 0.2683, 0.9241, 0.3482], ["Mg", 0.5722, 0.9769, 0.8591], ["In", 0.3291, 0.0707, 0.9971], ["In", 0.5511, 0.5886, 0.3085], ["O", 0.243, 0.3502, 0.1691], ["O", 0.0206, 0.2576, 0.4818], ["Mg", 0.4039, 0.2843, 0.1389], ["Mg", 0.5079, 0.2784, 0.8874], ["O", 0.6905, 0.3329, 0.6022], ["O", 0.1592, 0.614, 0.3103], ["O", 0.6366, 0.5347, 0.9078], ["O", 0.9767, 0.386, 0.2287], ["O", 0.4558, 0.2556, 0.3255], ["O", 0.8255, 0.0541, 0.3907], ["O", 0.5993, 0.0973, 0.5691], ["O", 0.1314, 0.743, 0.835], ["O", 0.5639, 0.3205, 0.0794], ["In", 0.6421, 0.9224, 0.6086], ["In", 0.1197, 0.9972, 0.267], ["O", 0.3047, 0.7159, 0.1277], ["O", 0.9022, 0.3406, 0.7476], ["Mg", 0.2115, 0.6841, 0.9825], ["O", 0.5165, 0.5105, 0.4831], ["In", 0.7224, 0.2163, 0.0215], ["O", 0.3741, 0.2795, 0.5696], ["In", 0.8902, 0.9295, 0.7254], ["In", 0.9626, 0.7165, 0.9092], ["In", 0.0537, 0.4045, 0.7927], ["In", 0.7066, 0.691, 0.8302], ["O", 0.4259, 0.7122, 0.3754], ["O", 0.8725, 0.7483, 0.7532], ["O", 0.3601, 0.7056, 0.8979], ["O", 0.3493, 0.2478, 0.9671], ["O", 0.5101, 0.6248, 0.7026], ["In", 0.8651, 0.881, 0.3688], ["Mg", 0.6347, 0.4786, 0.0711], ["O", 0.217, 0.1572, 0.3633], ["In", 0.4269, 0.6791, 0.5545], ["In", 0.619, 0.3005, 0.2638], ["Mg", 0.849, 0.1533, 0.25]]}, "run_times": ["r²SCAN and HSE06 on the channel's crystal in our DFT code (4 atoms): 11 s on 16 vCPUs (Intel Xeon).", "melt, quench and vibrations of the glass with PET-MAD, 6 runs (120 atoms): 2,416 to 3,695 s each on 4 vCPUs (AMD EPYC).", "r²SCAN relaxation of the glass in our DFT code, 6 runs (120 atoms): 203 to 522 s each on 16 vCPUs (AMD EPYC).", "levels of the glass in our DFT code, once with HSE06 and twice with dielectric-dependent PBE0, 6 runs (120 atoms): 329 to 524 s each on 16 vCPUs (AMD EPYC).", "melt and quench of the insulator on the channel with PET-MAD, 10 runs (297 atoms): 944 to 2,157 s each on 16 vCPUs (AMD EPYC, Intel Xeon).", "r²SCAN relaxation of the stack in our DFT code, 10 runs (387 atoms): 360 to 776 s each on 16 vCPUs (AMD EPYC, Intel Xeon)."]}